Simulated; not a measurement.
{"formula": "TiRhPtAl", "space_group": "I-4m2", "property": "orbital make-up of the electronic states", "method": {"name": "r²SCAN, with Löwdin's projections of the states", "program": "our DFT code", "known_error": "In our tests on 61 crystals, our DFT code and VASP agreed within 0.05 eV on a centre and 1 point on a share nine times in ten, but another choice of orbitals often changes a share by 10 to 60% of itself, and typically moves a centre by 0.1 eV, or by 0.3 for an early metal's d and 0.7 for a metal's p."}, "notes": ["Our DFT code projects the states on free atoms' orbitals, made orthogonal by Löwdin's method, and our own script averages over energy, so counts and shares are approximate.", "A shell's centre is the mean energy of the middle 80% of its filled states, over all its element's atoms, and its marks are the means around their 10% and 90% points. Its count includes its share of the bonds, so a formally empty shell has one too.", "Energies are from the Fermi level, and states are counted down to −12 eV, or −17 for Ti 3d and Al 3p. A shell may have gaps between its marks, so its centre is a mean and needn't be a level. Weight in a distant band can pull a mark far out, and the centre too.", "Densities of states are of both spins, and are converged to about 5%, except beside narrow peaks and in dips. Those at the Fermi level are averaged over about 0.1 eV, so beside a steep edge they take in its tail.", "The rest of the states lies in shells that aren't named, such as most elements' outer s, or in no orbital, as between the atoms. Most metals' empty p shells aren't projected on, so their neighbours' counts and shares take in part of that weight.", "These states are calculated without spin–orbit coupling, which would split Pt 5d."], "structure": {"cell": {"a": 4.015, "c": 7.174}, "sites": [["Ti", "2a", 0, 0, 0], ["Rh", "2c", 0, 0.5, 0.25], ["Pt", "2d", 0, 0.5, 0.75], ["Al", "2b", 0, 0, 0.5]], "relaxed_in": "r²SCAN", "starting_structure": "a calculated one from the Alexandria database"}, "values": {"filled_shells": {"Ti 3d": {"electrons_per_atom": 2.8, "centre_eV": -3.01, "lower_mark_eV": -6.1, "upper_mark_eV": -0.6}, "Rh 4d": {"electrons_per_atom": 8.4, "centre_eV": -3.36, "lower_mark_eV": -5.7, "upper_mark_eV": -1.9}, "Pt 5d": {"electrons_per_atom": 8.9, "centre_eV": -4.71, "lower_mark_eV": -6.2, "upper_mark_eV": -2.5}, "Al 3p": {"electrons_per_atom": 2.4, "centre_eV": -4.2, "lower_mark_eV": -7.0, "upper_mark_eV": -1.1}}, "states_at_the_fermi_level_per_eV_per_atom": 0.22, "mean_states_per_eV_per_atom_in_ranges_from_the_fermi_level": {"−1.5 to 0 eV": 0.32, "−0.3 to 0 eV": 0.2, "0 to 0.3 eV": 0.55, "0 to 1.5 eV": 1.02}, "shares_at_the_fermi_level_percent": {"Ti 3d": 40, "Rh 4d": 24, "Pt 5d": 16, "Al 3p": 12, "the rest": 7}, "states_at_the_fermi_level_per_eV_per_atom_of_its_element": {"Ti 3d": 0.36, "Rh 4d": 0.22, "Pt 5d": 0.14, "Al 3p": 0.11}}, "ground_state": {"method": "r²SCAN", "program": "our DFT code", "energy_above_hull_meV_per_atom": 16, "magnetic_order": "none"}, "notes_on_the_results": {"notes": ["Within 1.5 eV of the Fermi level the density of states, per eV and atom and averaged over about 0.1 eV, is highest (1.86) at +1.00 eV. It stays above half of that from +0.78 to +1.23 eV. Within 1.5 eV of the Fermi level it is lowest (0.20) at −0.10 eV."]}, "run_times": {"this_property": ["Our DFT code, r²SCAN single point with density of states (4 atoms, 10×10×10 k-mesh, 19×19×19 k-mesh for the density of states): 34 s on 4 vCPUs (AMD EPYC)."]}}